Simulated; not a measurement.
{"series": "Core levels after adsorption of the disubstituted silanes, SiH2X2, on bare α-Al₂O₃(0001)", "what_changes": "the group X", "about": "These values are gathered from the members' own records, and the series may have further members that aren't given here. A pair of members is compared in the methods that have both. The methods disagree on it if two put it in opposite orders, each by more than any stated margin, and it's otherwise too close to tell if one is within that margin. Signs are counted likewise. A percentage is null where the mean size is within the margin. Agreement between methods doesn't show that they're right.", "quantities": [{"quantity": "Si 2p3/2 binding energy from the clean face's vacuum level, in eV", "methods_and_checks": ["Plane-wave PAW DFT in VASP 6.6.1, as the difference of total energies with and without a core hole, corrected on a surface for the hole's periodic images. Each functional takes the same structure, which r²SCAN+rVV10 in our DFT code relaxed, mostly from a learned potential's proposal. Each element's binding energies are tied to one measured line, so the functionals' agreement on their size shows little, and it's their changes between members that test them. The runs have a frozen core, and on our test molecules r²SCAN's 2p shifts of Al, Si, P and S were on average 6 to 7% larger than all-electron PySCF's, by up to 0.6 eV, and some metals' were off by as large a share or more. A small shift whose initial- and final-state parts nearly cancel can be off by a larger one. A member with unlike atoms of an element gives the sort that its note names. Unless the quantity names an element, that atom can be of another element from one member to the next, as the one that binds comes first. Outside metals each face has its own zero, its vacuum level, so a change of binding energy between faces includes that of their potentials, and spectra wouldn't show it as it stands. Members can differ in their site and coverage, and their own records have the known errors."], "members": [{"member": "SiH2Cl2", "note": "2p3/2 of Si in SiH2Cl2, bonded to 2 H and 2 Cl; its own record has a doubt; its sort is unchecked against measurements", "r²SCAN": 108.6, "HSE06": 108.7, "PBEsol": 108.4}, {"member": "SiH2I2", "note": "2p3/2 of Si in SiH2I2, bonded to 2 H and 2 I, and to O of the surface; its sort is unchecked against measurements", "r²SCAN": 107.83, "HSE06": 107.96, "PBEsol": 107.66}, {"member": "SiH2(NMe2)2", "note": "2p3/2 of Si in SiH2(NMe2)2, bonded to 2 H and 2 N, and to O of the surface; its own record has a doubt; its sort is unchecked against measurements", "r²SCAN": 106.57, "HSE06": 106.65, "PBEsol": 106.47}, {"member": "SiH2(NEt2)2", "note": "2p3/2 of Si in SiH2(NEt2)2, bonded to 2 H and 2 N, and to O of the surface; its own record has a doubt; its sort is unchecked against measurements", "r²SCAN": 106.48, "HSE06": 106.56, "PBEsol": 106.38}, {"member": "SiH2(NHtBu)2", "note": "2p3/2 of Si in SiH2(NHtBu)2, bonded to 2 H and 2 N, and to O of the surface; its own record has a doubt; its sort is unchecked against measurements", "r²SCAN": 106.63, "HSE06": 106.69, "PBEsol": 106.53}], "agreement": {"margin": 0.1, "all methods": {"on_each_member's_sign": {"agree": 5, "disagree": 0}, "on_each_pair's_order": {"agree": 8, "disagree": 0, "too_close_to_tell": 2}}, "HSE06 against r²SCAN": {"on_each_member's_sign": {"agree": 5, "disagree": 0}, "on_each_pair's_order": {"agree": 8, "disagree": 0, "too_close_to_tell": 2}, "mean_difference": 0.09, "mean_absolute_difference_as_percent_of_the_mean_size": 0.1, "mean_absolute_difference_in_changes_between_members_as_percent_of_their_mean_size": 2.9}, "PBEsol against r²SCAN": {"on_each_member's_sign": {"agree": 5, "disagree": 0}, "on_each_pair's_order": {"agree": 8, "disagree": 0, "too_close_to_tell": 2}, "mean_difference": -0.134, "mean_absolute_difference_as_percent_of_the_mean_size": 0.1, "mean_absolute_difference_in_changes_between_members_as_percent_of_their_mean_size": 4.9}}}, {"quantity": "shift of the named atom's line from the free molecule's, in eV", "methods_and_checks": ["Plane-wave PAW DFT in VASP 6.6.1, as the difference of total energies with and without a core hole, corrected on a surface for the hole's periodic images. Each functional takes the same structure, which r²SCAN+rVV10 in our DFT code relaxed, mostly from a learned potential's proposal. Each element's binding energies are tied to one measured line, so the functionals' agreement on their size shows little, and it's their changes between members that test them. The runs have a frozen core, and on our test molecules r²SCAN's 2p shifts of Al, Si, P and S were on average 6 to 7% larger than all-electron PySCF's, by up to 0.6 eV, and some metals' were off by as large a share or more. A small shift whose initial- and final-state parts nearly cancel can be off by a larger one. A member with unlike atoms of an element gives the sort that its note names. Unless the quantity names an element, that atom can be of another element from one member to the next, as the one that binds comes first. Outside metals each face has its own zero, its vacuum level, so a change of binding energy between faces includes that of their potentials, and spectra wouldn't show it as it stands. Members can differ in their site and coverage, and their own records have the known errors."], "members": [{"member": "SiH2Cl2", "note": "2p3/2 of Si in SiH2Cl2, bonded to 2 H and 2 Cl; counted from free SiH2Cl2's Si bonded to 2 H and 2 Cl; its own record has a doubt; its sort is unchecked against measurements", "r²SCAN": -0.25, "HSE06": -0.19, "PBEsol": -0.33}, {"member": "SiH2I2", "note": "2p3/2 of Si in SiH2I2, bonded to 2 H and 2 I, and to O of the surface; counted from free SiH2I2's Si bonded to 2 H and 2 I; its sort is unchecked against measurements", "r²SCAN": -0.19, "HSE06": -0.11, "PBEsol": -0.31}, {"member": "SiH2(NMe2)2", "note": "2p3/2 of Si in SiH2(NMe2)2, bonded to 2 H and 2 N, and to O of the surface; counted from free SiH2(NMe2)2's Si bonded to 2 H and 2 N; its own record has a doubt; its sort is unchecked against measurements", "r²SCAN": 0.23, "HSE06": 0.27, "PBEsol": 0.19}, {"member": "SiH2(NEt2)2", "note": "2p3/2 of Si in SiH2(NEt2)2, bonded to 2 H and 2 N, and to O of the surface; counted from free SiH2(NEt2)2's Si bonded to 2 H and 2 N; its own record has a doubt; its sort is unchecked against measurements", "r²SCAN": 0.36, "HSE06": 0.4, "PBEsol": 0.32}, {"member": "SiH2(NHtBu)2", "note": "2p3/2 of Si in SiH2(NHtBu)2, bonded to 2 H and 2 N, and to O of the surface; counted from free SiH2(NHtBu)2's Si bonded to 2 H and 2 N; its own record has a doubt; its sort is unchecked against measurements", "r²SCAN": 0.36, "HSE06": 0.38, "PBEsol": 0.32}], "agreement": {"margin": 0.1, "all methods": {"on_each_member's_sign": {"agree": 5, "disagree": 0}, "on_each_pair's_order": {"agree": 8, "disagree": 0, "too_close_to_tell": 2}}, "HSE06 against r²SCAN": {"on_each_member's_sign": {"agree": 5, "disagree": 0}, "on_each_pair's_order": {"agree": 8, "disagree": 0, "too_close_to_tell": 2}, "mean_difference": 0.048, "mean_absolute_difference_as_percent_of_the_mean_size": 17.3, "mean_absolute_difference_in_changes_between_members_as_percent_of_their_mean_size": 7.9}, "PBEsol against r²SCAN": {"on_each_member's_sign": {"agree": 5, "disagree": 0}, "on_each_pair's_order": {"agree": 8, "disagree": 0, "too_close_to_tell": 2}, "mean_difference": -0.064, "mean_absolute_difference_as_percent_of_the_mean_size": 23.0, "mean_absolute_difference_in_changes_between_members_as_percent_of_their_mean_size": 11.3}}}, {"quantity": "shift from the substrate's own line, of a surface atom that the species has changed, in eV", "methods_and_checks": ["Plane-wave PAW DFT in VASP 6.6.1, as the difference of total energies with and without a core hole, corrected on a surface for the hole's periodic images. Each functional takes the same structure, which r²SCAN+rVV10 in our DFT code relaxed, mostly from a learned potential's proposal. Each element's binding energies are tied to one measured line, so the functionals' agreement on their size shows little, and it's their changes between members that test them. The runs have a frozen core, and on our test molecules r²SCAN's 2p shifts of Al, Si, P and S were on average 6 to 7% larger than all-electron PySCF's, by up to 0.6 eV, and some metals' were off by as large a share or more. A small shift whose initial- and final-state parts nearly cancel can be off by a larger one. A member with unlike atoms of an element gives the sort that its note names. Unless the quantity names an element, that atom can be of another element from one member to the next, as the one that binds comes first. Outside metals each face has its own zero, its vacuum level, so a change of binding energy between faces includes that of their potentials, and spectra wouldn't show it as it stands. Members can differ in their site and coverage, and their own records have the known errors."], "members": [{"member": "SiH2Cl2", "note": "2p3/2 of surface Al bonded to 3 O, and to Cl of the species; its own record has a doubt; its sort is unchecked against measurements", "r²SCAN": 0.22, "HSE06": 0.3, "PBEsol": 0.29}, {"member": "SiH2I2", "note": "1s of surface O bonded to 2 Al, and to Si of the species; its sort is unchecked against measurements", "r²SCAN": 1.95, "HSE06": 1.96, "PBEsol": 1.84}, {"member": "SiH2(NMe2)2", "note": "1s of surface O bonded to 2 Al, and to Si of the species; its own record has a doubt; its sort is unchecked against measurements", "r²SCAN": 1.43, "HSE06": 1.45, "PBEsol": 1.36}, {"member": "SiH2(NEt2)2", "note": "1s of surface O bonded to 2 Al, and to Si of the species; its own record has a doubt; its sort is unchecked against measurements", "r²SCAN": 1.4, "HSE06": 1.42, "PBEsol": 1.33}, {"member": "SiH2(NHtBu)2", "note": "1s of surface O bonded to 2 Al, and to Si of the species; its own record has a doubt; its sort is unchecked against measurements", "r²SCAN": 1.36, "HSE06": 1.39, "PBEsol": 1.31}], "agreement": {"margin": 0.1, "all methods": {"on_each_member's_sign": {"agree": 5, "disagree": 0}, "on_each_pair's_order": {"agree": 7, "disagree": 0, "too_close_to_tell": 3}}, "HSE06 against r²SCAN": {"on_each_member's_sign": {"agree": 5, "disagree": 0}, "on_each_pair's_order": {"agree": 7, "disagree": 0, "too_close_to_tell": 3}, "mean_difference": 0.032, "mean_absolute_difference_as_percent_of_the_mean_size": 2.5, "mean_absolute_difference_in_changes_between_members_as_percent_of_their_mean_size": 4.2}, "PBEsol against r²SCAN": {"on_each_member's_sign": {"agree": 5, "disagree": 0}, "on_each_pair's_order": {"agree": 7, "disagree": 0, "too_close_to_tell": 3}, "mean_difference": -0.046, "mean_absolute_difference_as_percent_of_the_mean_size": 5.8, "mean_absolute_difference_in_changes_between_members_as_percent_of_their_mean_size": 10.8}}}, {"quantity": "N 1s binding energy from the clean face's vacuum level, in eV", "methods_and_checks": ["Plane-wave PAW DFT in VASP 6.6.1, as the difference of total energies with and without a core hole, corrected on a surface for the hole's periodic images. Each functional takes the same structure, which r²SCAN+rVV10 in our DFT code relaxed, mostly from a learned potential's proposal. Each element's binding energies are tied to one measured line, so the functionals' agreement on their size shows little, and it's their changes between members that test them. The runs have a frozen core, and on our test molecules r²SCAN's 2p shifts of Al, Si, P and S were on average 6 to 7% larger than all-electron PySCF's, by up to 0.6 eV, and some metals' were off by as large a share or more. A small shift whose initial- and final-state parts nearly cancel can be off by a larger one. A member with unlike atoms of an element gives the sort that its note names. Unless the quantity names an element, that atom can be of another element from one member to the next, as the one that binds comes first. Outside metals each face has its own zero, its vacuum level, so a change of binding energy between faces includes that of their potentials, and spectra wouldn't show it as it stands. Members can differ in their site and coverage, and their own records have the known errors."], "members": [{"member": "SiH2(NMe2)2", "note": "1s of N in SiH2(NMe2)2, bonded to 2 C and Si, and to Al of the surface; its own record has a doubt; its sort is unchecked against measurements", "r²SCAN": 403.74, "HSE06": 403.79, "PBEsol": 403.91}, {"member": "SiH2(NEt2)2", "note": "1s of N in SiH2(NEt2)2, bonded to 2 C and Si, and to Al of the surface; its own record has a doubt; its sort is unchecked against measurements", "r²SCAN": 403.42, "HSE06": 403.48, "PBEsol": 403.58}, {"member": "SiH2(NHtBu)2", "note": "1s of N in SiH2(NHtBu)2, bonded to H, C and Si, and to Al of the surface; its own record has a doubt; its sort is unchecked against measurements", "r²SCAN": 403.43, "HSE06": 403.48, "PBEsol": 403.55}], "agreement": {"margin": 0.1, "all methods": {"on_each_member's_sign": {"agree": 3, "disagree": 0}, "on_each_pair's_order": {"agree": 2, "disagree": 0, "too_close_to_tell": 1}}, "HSE06 against r²SCAN": {"on_each_member's_sign": {"agree": 3, "disagree": 0}, "on_each_pair's_order": {"agree": 2, "disagree": 0, "too_close_to_tell": 1}, "mean_difference": 0.0533, "mean_absolute_difference_as_percent_of_the_mean_size": 0.0, "mean_absolute_difference_in_changes_between_members_as_percent_of_their_mean_size": 3.1}, "PBEsol against r²SCAN": {"on_each_member's_sign": {"agree": 3, "disagree": 0}, "on_each_pair's_order": {"agree": 2, "disagree": 0, "too_close_to_tell": 1}, "mean_difference": 0.15, "mean_absolute_difference_as_percent_of_the_mean_size": 0.0, "mean_absolute_difference_in_changes_between_members_as_percent_of_their_mean_size": 15.6}}}, {"quantity": "C 1s binding energy from the clean face's vacuum level, in eV", "methods_and_checks": ["Plane-wave PAW DFT in VASP 6.6.1, as the difference of total energies with and without a core hole, corrected on a surface for the hole's periodic images. Each functional takes the same structure, which r²SCAN+rVV10 in our DFT code relaxed, mostly from a learned potential's proposal. Each element's binding energies are tied to one measured line, so the functionals' agreement on their size shows little, and it's their changes between members that test them. The runs have a frozen core, and on our test molecules r²SCAN's 2p shifts of Al, Si, P and S were on average 6 to 7% larger than all-electron PySCF's, by up to 0.6 eV, and some metals' were off by as large a share or more. A small shift whose initial- and final-state parts nearly cancel can be off by a larger one. A member with unlike atoms of an element gives the sort that its note names. Unless the quantity names an element, that atom can be of another element from one member to the next, as the one that binds comes first. Outside metals each face has its own zero, its vacuum level, so a change of binding energy between faces includes that of their potentials, and spectra wouldn't show it as it stands. Members can differ in their site and coverage, and their own records have the known errors."], "members": [{"member": "SiH2(NMe2)2", "note": "1s of C in SiH2(NMe2)2, bonded to 3 H and N; its own record has a doubt; its sort is unchecked against measurements", "r²SCAN": 290.73, "HSE06": 290.76, "PBEsol": 290.71}, {"member": "SiH2(NEt2)2", "note": "1s of C in SiH2(NEt2)2, bonded to 2 H, N and C; its own record has a doubt; its sort is unchecked against measurements", "r²SCAN": 290.56, "HSE06": 290.6, "PBEsol": 290.57}, {"member": "SiH2(NHtBu)2", "note": "1s of C in SiH2(NHtBu)2, bonded to N and 3 C; its own record has a doubt; its sort is unchecked against measurements", "r²SCAN": 291.11, "HSE06": 291.19, "PBEsol": 291.21}], "agreement": {"margin": 0.1, "all methods": {"on_each_member's_sign": {"agree": 3, "disagree": 0}, "on_each_pair's_order": {"agree": 3, "disagree": 0}}, "HSE06 against r²SCAN": {"on_each_member's_sign": {"agree": 3, "disagree": 0}, "on_each_pair's_order": {"agree": 3, "disagree": 0}, "mean_difference": 0.05, "mean_absolute_difference_as_percent_of_the_mean_size": 0.0, "mean_absolute_difference_in_changes_between_members_as_percent_of_their_mean_size": 9.1}, "PBEsol against r²SCAN": {"on_each_member's_sign": {"agree": 3, "disagree": 0}, "on_each_pair's_order": {"agree": 3, "disagree": 0}, "mean_difference": 0.03, "mean_absolute_difference_as_percent_of_the_mean_size": 0.0, "mean_absolute_difference_in_changes_between_members_as_percent_of_their_mean_size": 21.8}}}]}